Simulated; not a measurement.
{"formula": "Ra2UF8", "space_group": "C2/m", "property": "Bader charges", "method": {"name": "r²SCAN+U (U = 1 eV on uranium), with Bader's analysis of the density", "program": "our DFT code", "known_error": "In our tests on over 100 crystals, our DFT code's and VASP's mean charges of an element differed by 0.01 e in the median, and by about 0.3 e at most, in perchlorates, where our DFT code's match a calculation with all the electrons."}, "notes": ["Sites are numbered by element in the order of the structure's list, and are given only where an element's atoms differ by 0.05 e or more.", "A Bader charge is not an oxidation state: in a salt it's usually smaller, and in an alloy it also counts how the atoms share the space.", "Our own script averages the atoms' charges, and gives any maximum of the density on a bond between two like atoms of a non-metal or metalloid to those atoms.", "The values leave out spin–orbit coupling.", "The remaining notes are on the crystal's structure and ground state.", "Nearly all the compounds of Ra from which the hull is built are copies of like elements' compounds, so a missing competing phase is likelier than usual.", "The ground state's moments on uranium are the spins alone, without the orbital moments that spin–orbit coupling brings. The real moments on uranium, and their order, may be quite different, or they may vanish.", "In our tests on UO₂, CeO₂ and CeF₃, the gap in r²SCAN+U was about 1 to 3 eV too narrow (against the measured gaps in Chen and Kaltsoyannis, J. Phys. Chem. C 126, 11426, 2022; Lukens et al., Chemical Science, 2023; and Itoh et al., Journal of Luminescence, 2009).", "With spin–orbit coupling a gap in r²SCAN+U is usually too narrow, so it needn't be nearer the real one than the gap without.", "r²SCAN+U can choose the wrong magnetic order, or give one to a crystal that really has none."], "caution": "The crystal's structure or ground state is in some doubt; see the notes after the results.", "structure": {"cell": {"a": 15.511, "b": 4.333, "c": 5.827, "beta": 110.91}, "sites": [["Ra", "4i", 0.3255, 0, 0.3206], ["U", "2a", 0, 0, 0], ["F", "4i", 0.0949, 0, 0.3802], ["F", "4i", 0.128, 0, 0.9196], ["F", "4i", 0.2852, 0, 0.7471], ["F", "4i", 0.4902, 0, 0.1997]], "relaxed_in": "r²SCAN+U (U = 1 eV on uranium)", "starting_structure": "a guess, made by putting other elements into another crystal's structure, with its cell estimated from like compounds, by learned potentials and a fit to DFT's volumes"}, "values": {"mean_charges_e": {"Ra": 1.77, "U": 2.9, "F": -0.81}, "charges_of_unlike_sites_e": {"F1": -0.77, "F2": -0.78, "F3": -0.87, "F4": -0.81}, "mean_basin_volumes_Å3": {"Ra": 25.9, "U": 16.5, "F": 14.3}}, "ground_state": {"method": "r²SCAN+U", "program": "our DFT code", "energy_above_hull_meV_per_atom": 0, "magnetic_order": "ferromagnetic", "kind_of_order_is_decided_in_this_method": false}, "notes_on_the_results": {"notes": ["The remaining notes are on the crystal's structure and ground state.", "The magnetic order is undecided, since the lowest states are too close to rank with confidence."]}, "run_times": {"this_property": ["Our DFT code, r²SCAN+U single point with Bader charges (11 atoms, 200 k-points, spin-polarised): 24 s on 16 vCPUs (Intel Xeon)."]}}